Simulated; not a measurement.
{"formula": "HfPd3", "space_group": "P6_3/mmc", "property": "relaxed structure and ground state", "method": {"name": "vdW-DF3-opt2", "program": "VASP 6.6.1", "in_general": "The crystal is relaxed with density functional theory in VASP, a plane-wave PAW code, using vdW-DF3-opt2, a nonlocal van der Waals functional, with spin. DFT starts from a learned potential's guess (PET-MAD or PET-OMat) where that lies near the starting structure, and from the starting structure too where the guess goes far. A few collinear magnetic orders are tried wherever a moment survives, and the relaxation keeps the starting symmetry unless such an order lowers it. All this is at 0 K, for perfectly ordered crystals, without zero-point energy, spin–orbit coupling or a Hubbard U. VASP gives the energies, forces and stresses, and our own optimiser moves the atoms and the cell, with the stress corrected for the finite cutoff."}, "structure": {"cell": {"a": 5.617, "c": 9.217}, "sites": [["Hf", "2a", 0, 0, 0], ["Hf", "2c", "1/3", "2/3", 0.25], ["Pd", "6g", 0.5, 0, 0], ["Pd", "6h", 0.831, 0.662, 0.25]], "relaxed_in": "vdW-DF3-opt2", "starting_structure": "a measured one from the Crystallography Open Database", "before_relaxation": {"space_group": "P6_3/mmc", "cell": {"a": 5.595, "c": 9.192}, "sites": [["Hf", "2a", 0, 0, 0], ["Hf", "2c", "1/3", "2/3", 0.25], ["Pd", "6g", 0.5, 0, 0], ["Pd", "6h", 0.833, 0.666, 0.25]]}}, "values": {"volume_Å3_per_atom": 15.74, "density_g_per_cm3": 13.13, "formation_energy_eV_per_atom": -0.898, "band_gap_eV": 0.0, "magnetic_order": "none"}, "measured": ["Measured at an unlisted temperature: a = 5.595 Å and c = 9.192 Å (Transactions of the Metallurgical Society of AIME 215, 976, 1959; COD 1523506). The relaxed volume is 1.1% larger. In the measured cell, the relaxed fractional coordinates put every atom within 0.02 Å of its measured place."], "notes_on_the_results": {"notes": ["Relaxed HfPd₃: space group P6_3/mmc, 16 atoms in the primitive cell, 15.74 Å³ per atom, 13.13 g/cm³", "Neighbours: Hf1 has 12 Pd (6 at 2.81 and 6 at 2.83 Å) [cuboctahedron]. Hf2 has 12 Pd (6 at 2.81 and 6 at 2.82 Å) [anticuboctahedron]. Pd1 has 4 Hf (2 at 2.81 and 2 at 2.82 Å) and 8 Pd at 2.81 Å [cuboctahedron]. Pd2 has 8 Pd (2 at 2.77, 4 at 2.81 and 2 at 2.85 Å) and 4 Hf (2 at 2.81 and 2 at 2.83 Å) [anticuboctahedron]. The shortest Hf–Hf distance is 3.98 Å.", "Formation energy: −0.898 eV per atom, from hcp Hf (space group P6_3/mmc) and fcc Pd (space group Fm-3m, ferromagnetic in vdW-DF3-opt2, unlike the real metal).", "Magnetism: no moments. No lower state came from starting with parallel spins.", "Band gap (vdW-DF3-opt2): none, so it is a metal. Its electrons could fill whole bands, but these overlap the next by at least 1.03 eV. The density of states at the Fermi level, averaged over about 0.1 eV, is 0.17 per eV per atom."]}, "run_times": {"this_calculation": ["VASP, vdW-DF3-opt2 single point, 4 runs (16 atoms): from 1.9 min (144 k-points, light settings) to 6.0 min (144 k-points, spin-polarised, light settings) on 32 vCPUs, summing to 16 min.", "The learned potential PET-OMat, finite-difference Hessian to precondition DFT's relaxation (16 atoms): 16 s on 4 vCPUs (AMD EPYC).", "VASP, vdW-DF3-opt2 relaxation (16 atoms, 108 k-points, 3 steps): 7.9 min on 32 vCPUs (Intel Xeon).", "VASP, vdW-DF3-opt2 single point with band energies (16 atoms, 245 k-points, bands at 64 k-points): 10 min on 32 vCPUs (Intel Xeon).", "Together these used 18 vCPU-hours."]}}